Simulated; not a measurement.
{"formula": "Ca2La3Zn3", "space_group": "Immm", "property": "a calculation that gave no result", "of": {"calculation": "the spins' linear response", "settings": {"transition": "Curie", "functional": "r2SCAN"}}, "method": {"name": "the spins' linear response, for the crystal as relaxed in r²SCAN", "program": "dft"}, "caution": "The crystal's structure or ground state is in some doubt; see the notes after the results.", "structure": {"cell": {"a": 3.764, "b": 5.43, "c": 23.479}, "sites": [["Ca", "4i", 0, 0, 0.2171], ["La", "2a", 0, 0, 0], ["La", "4j", 0.5, 0, 0.389], ["Zn", "2c", 0.5, 0.5, 0], ["Zn", "4j", 0.5, 0, 0.1093]], "relaxed_in": "r²SCAN", "starting_structure": "a calculated one from the Alexandria database"}, "ground_state": {"method": "r²SCAN", "program": "dft", "energy_above_hull_meV_per_atom": 55, "magnetic_order": "ferromagnetic", "kind_of_order_is_decided_in_this_method": false}, "notes_on_the_results": {"notes": ["The calculation in r²SCAN gave no ordering temperature. The response couldn't be completed, as happens where a moment dies on the finer mesh or the state is unstable, so there are no values.", "The remaining notes are on the crystal's structure and ground state.", "The magnetic order is undecided, since a rougher run with opposed spins, which are slight within the atomic spheres, ended near or below parallel spins and wasn't followed up. DFT often gives a metal weak moments that the real one lacks, so this one's may not be real."]}, "run_times": {"this_calculation": ["r²SCAN single point (8 atoms, 64 k-points, spin-polarised, light settings): 17 s on 4 vCPUs (AMD EPYC).", "r²SCAN single point with exchange couplings, stopped by an error (8 atoms, 405 k-points, spin-polarised): 54 s on 16 vCPUs (AMD EPYC).", "Together these used 16 vCPU-minutes."]}}